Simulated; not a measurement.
{"reaction": "AlH2(OEt) → AlH2 + OEt", "what": "Loss of OEt from ethoxodihydridoaluminium as a radical, in the gas", "ligands": {"OEt": "ethoxo"}, "about": "Each species is calculated as one uncharged molecule in vacuum, in its lowest form found, whatever its form in a real solid, liquid or vapour. Molecules are chosen to fill series, and some have never been made.", "series": ["Loss of OEt from MH2(OEt) as a radical, in the gas", "Loss of X from AlH2X as a radical, in the gas", "Loss of OEt from Al(OEt)Z2 as a radical, in the gas"], "method": {"program": "The DFT code, in Gaussian basis sets, with all electrons and scalar relativity (X2C).", "structures": "Shapes, conformers and spins were searched with the learned potential OrbMol-v2. The lowest few of each spin were then relaxed in PBE0-D3(BJ), which also gave the harmonic vibrations. That used x2c-TZVPPall on C and H, and the energies' basis on other atoms.", "energies": "Single points on those structures, each with a search for lower electronic states, in x2c-TZVPPall (quadruple zeta from K on) with added diffuse functions, and with no counterpoise correction. Open shells are unrestricted, and so is a singlet where that lowers it. Each species has the spin that is lowest in ωB97M-V, which is the main method. ωB97M(2) is a double hybrid.", "CCSD(T)": "On restricted Hartree–Fock orbitals, in x2c-TZVPPall, plus MP2's change on going to x2c-QZVPPall with added diffuse functions. Hf to Hg instead have cc-pwCVTZ-PP and cc-pwCVQZ-PP, with core potentials. The valence is correlated, with any shells just under it, and the rest is frozen. It isn't extrapolated to a complete basis.", "thermal_terms": "An ideal gas at 1 bar, of rigid rotors with PBE0-D3(BJ)'s unscaled harmonic vibrations. The entropy of modes under about 100 cm⁻¹ is damped by Grimme's formula. Only one conformer counts, so entropies and free energies of floppy molecules are rough. All the methods share these terms, and the spin–orbit shift.", "charges_and_bond_orders": "Intrinsic charges and spin populations come from the DFT code's own form of intrinsic atomic orbitals, and bond orders are Wiberg–Mayer indices in similar orbitals.", "spin_orbit_coupling": "Only degenerate radicals' first-order lowering is counted, from their PBE0 orbitals, or for a free atom from the DFT code's built-in PBE atom."}, "check_against_measurements": "This reaction counts as unchecked, as the check had too few cases like it. On 36 measured main-group bond enthalpies (nearly all to H, halogens or alkyls, and none of them to Ga or In), ωB97M-V is off by a mean of 10 kJ/mol (3.1%), and passes the marks that were set beforehand.", "check_of_the_search": "Of 139 random reactions that were searched again, with 2.5 times the effort and other random starts, 0 of 263 species and 2 of 32 saddles came out over 4 kJ/mol lower. The largest fall in a barrier was 41 kJ/mol (13%). The reaction enthalpies moved by a mean of 0.1 kJ/mol (0.04%). That leaves out 1 whose repeat hadn't ended.", "products_less_reactants": {"enthalpy_at_298_K_kJ_per_mol": {"ωB97M-V": 484.2, "PBE0-D3(BJ)": 452.6, "r²SCAN-D4": 452.8, "ωB97M(2)": 486.0, "CCSD(T)": 489.1}, "agreement": "The 5 values agree on its sign. They span 36 kJ/mol, or 8% of ωB97M-V's.", "its_parts_kJ_per_mol": {"ωB97M-V electronic energy": 503.4, "spin–orbit shift": 0.0, "PBE0-D3(BJ) zero-point energy": -24.2, "heating to 298 K": 5.0}, "PBE0-D3(BJ)_entropy_at_298_K_J_per_mol_K": 164, "ωB97M-V_Gibbs_energy_at_1_bar_kJ_per_mol": {"298 K": 435, "500 K": 401, "700 K": 367}, "D3(BJ)_dispersion's_part_of_PBE0's_value_kJ_per_mol": 5.0}, "the_broken_bond_in_PBE0-D3(BJ)": {"ligand": "OEt", "distances_Å": {"Al–O": 1.687}, "bond_order": 0.84, "relaxed_force_constant_N_per_m": 406, "ligand's_intrinsic_charge_e": -0.48, "ligand's_Bader_charge_e": -0.84, "electronic_energy_to_part_the_unrelaxed_fragments_kJ_per_mol": 480, "their_relaxation_afterwards_kJ_per_mol": {"the rest": -2, "the ligand": -7}}, "ceilings_on_the_rate": {"method": "A rough ceiling, as no path was searched: the equilibrium constant, times the rate at which the two products would rejoin if every collision of hard spheres 5 Å across did so, and at most kT/h. A barrier to rejoining, a change of spin or the need to line up makes the real rate lower, perhaps by powers of ten. It's the forward rate alone, in the high-pressure limit, so a small molecule at a reactor's pressure can be far slower, and a surface far faster. The rates aren't checked against measurements, and an error of 10 kJ/mol changes one 8-fold at 300 °C. The methods share their entropies, whose error can be tenfold too, and isn't in the spread.", "200 °C": {"log10_of_the_rate_per_s": {"ωB97M-V": -34.8, "PBE0-D3(BJ)": -31.4, "r²SCAN-D4": -31.4, "ωB97M(2)": -35.0, "CCSD(T)": -35.4}, "spread_across_methods_in_powers_of_ten": 4.0, "in_ωB97M-V": {"set_by": "the products' parting", "ΔH_kJ_per_mol": 484, "log10_of_the_prefactor_of_exp(−ΔH/RT)_per_s": 18.6}}, "300 °C": {"log10_of_the_rate_per_s": {"ωB97M-V": -25.5, "PBE0-D3(BJ)": -22.6, "r²SCAN-D4": -22.7, "ωB97M(2)": -25.7, "CCSD(T)": -26.0}, "spread_across_methods_in_powers_of_ten": 3.3, "in_ωB97M-V": {"set_by": "the products' parting", "ΔH_kJ_per_mol": 484, "log10_of_the_prefactor_of_exp(−ΔH/RT)_per_s": 18.6}}, "400 °C": {"log10_of_the_rate_per_s": {"ωB97M-V": -19.0, "PBE0-D3(BJ)": -16.5, "r²SCAN-D4": -16.5, "ωB97M(2)": -19.1, "CCSD(T)": -19.4}, "spread_across_methods_in_powers_of_ten": 2.8, "in_ωB97M-V": {"set_by": "the products' parting", "ΔH_kJ_per_mol": 483, "log10_of_the_prefactor_of_exp(−ΔH/RT)_per_s": 18.5}}}, "species": [{"species": "AlH2(OEt)", "name": "ethoxodihydridoaluminium", "formula": "C2H7AlO", "spin": "singlet", "starts_relaxed": {"by the learned potential": 32, "by DFT, until clearly higher": 2}, "in_PBE0-D3(BJ)": {"bonds_to_the_centre": [{"ligand": "H", "count": 2, "distances_Å": {"Al–H": 1.584}, "bond_order": 0.89, "relaxed_force_constant_N_per_m": 211, "ligand's_intrinsic_charge_e": -0.25}, {"ligand": "OEt", "count": 1, "distances_Å": {"Al–O": 1.687}, "bond_order": 0.84, "relaxed_force_constant_N_per_m": 406, "ligand's_intrinsic_charge_e": -0.48}], "angles_degrees": {"H–Al–H": [125], "H–Al–O": [116, 119]}, "centre's_charge_e": {"intrinsic": 0.97, "Bader": 2.31}, "dipole_moment_D": 0.91, "highest_filled_level_eV": -8.04, "orbital_gap_eV": 6.99, "zero_point_energy_kJ_per_mol": 219.9, "entropy_at_298_K_J_per_mol_K": 329, "strongest_harmonic_infrared_bands_[cm⁻¹,km/mol]": [[610, 222], [780, 263], [1200, 204], [1921, 146], [1958, 184]], "atoms_Å": "Al 0.000 0.000 0.000; H -0.063 0.117 1.578; H -1.121 -0.637 -0.905; C 3.749 0.368 -0.687; C 2.540 1.209 -0.346; O 1.360 0.599 -0.799; H 4.667 0.870 -0.373; H 3.799 0.194 -1.763; H 3.701 -0.601 -0.186; H 2.626 2.192 -0.824; H 2.501 1.384 0.739"}}, {"species": "AlH2", "name": "aluminium dihydride", "formula": "H2Al", "spin": "doublet", "⟨S²⟩_in_ωB97M-V": 0.751, "starts_relaxed": {"by the learned potential": 8, "by DFT, until clearly higher": 3}, "in_PBE0-D3(BJ)": {"bonds_to_the_centre": [{"ligand": "H", "count": 2, "distances_Å": {"Al–H": 1.601}, "bond_order": 0.94, "relaxed_force_constant_N_per_m": 193, "ligand's_intrinsic_charge_e": -0.22}], "angles_degrees": {"H–Al–H": [118]}, "centre's_charge_e": {"intrinsic": 0.43, "Bader": 1.45}, "centre's_intrinsic_spin_population": 0.88, "dipole_moment_D": 0.42, "highest_filled_level_eV": -5.61, "orbital_gap_eV": 3.4, "zero_point_energy_kJ_per_mol": 26.5, "entropy_at_298_K_J_per_mol_K": 214, "strongest_harmonic_infrared_bands_[cm⁻¹,km/mol]": [[760, 200], [1815, 93], [1857, 324]], "atoms_Å": "Al 0.000 0.000 0.000; H -0.313 0.909 1.281; H 1.532 -0.259 -0.386"}}, {"species": "OEt", "name": "ethoxyl radical", "formula": "C2H5O", "smiles": "CC[O]", "spin": "doublet", "⟨S²⟩_in_ωB97M-V": 0.754}], "run_times": ["search over shapes, conformers and spins, with the learned potential OrbMol-v2, 3 runs (3 to 11 atoms): 13 to 68 s each on 4 vCPUs (AMD EPYC).", "PBE0-D3(BJ) relaxations and vibrations, in the DFT code, 3 runs (3 to 11 atoms): 16 to 78 s each on 4 vCPUs (AMD EPYC).", "single points in four functionals, with PBE0's charges and bond orders, in the DFT code, 3 runs (3 to 11 atoms): 10 to 58 s each on 4 vCPUs (AMD EPYC).", "CCSD(T) in a triple-zeta basis, and MP2 in a quadruple-zeta one, in the DFT code, 2 runs (8 to 11 atoms): 26 to 27 s each on 8 vCPUs (AMD EPYC).", "CCSD(T) in a triple-zeta basis, and MP2 in a quadruple-zeta one, in the DFT code (3 atoms): 10 s on 4 vCPUs (AMD EPYC).", "PBE0-D3(BJ) single points of the two unrelaxed fragments, in the DFT code (8 atoms): 9 s on 4 vCPUs (AMD EPYC)."]}